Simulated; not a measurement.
{"formula": "Cu6GaO8Cl", "space_group": "Fm-3m", "property": "relaxed structure and formation energy", "method": {"name": "r²SCAN", "program": "dft", "known_error": "On oxides and halides in our tests, it missed measured formation enthalpies by 0.07 eV per atom and volumes by 1% on average. Its competing phases and elements may have used any of our builds. Put on one zero, their energies agreed within 0.13 meV per atom in nine of ten, but about one magnetic run in fifty ended in another state."}, "notes": ["A learned potential took the relaxation's first steps, and DFT finished it. No distortion of lower symmetry was looked for, except any that an order of spins or orbitals brings, so the crystal may be unstable against one.", "The hull is built from a list of measured and predicted phases of these elements, in the same method. Most of those were relaxed by a learned potential and then loosely by DFT, which in a few left the potential's cell as it was.", "In our tests the cohesive energies of 22 transition metals missed by 0.4 eV per atom on average, and a compound carries its elements' errors in proportion.", "Our list of phases has no other structure of this formula, so none was compared.", "Its gap is called direct or indirect in the zone of the magnetic cell, which is twice as large as the crystal's primitive cell and folds its bands.", "r²SCAN can choose the wrong magnetic order, or give one to a crystal that really has none."], "caution": "Some of these results are doubtful; see the notes after them.", "structure": {"cell": {"a": 8.971}, "sites": [["Cu", "24d", 0, 0.25, 0.25], ["Ga", "4a", 0, 0, 0], ["Cl", "4b", 0.5, 0.5, 0.5], ["O", "32f", 0.1389, 0.1389, 0.1389]], "relaxed_in": "r²SCAN", "before_relaxation": {"source": "a calculated one, made by putting other elements into a structure from the Materials Project or the Crystallography Open Database and relaxing it with the learned potential PET-OMat", "space_group": "Fm-3m", "cell": {"a": 9.073}, "sites": [["Cu", "24d", 0, 0.25, 0.25], ["Ga", "4a", 0, 0, 0], ["Cl", "4b", 0.5, 0.5, 0.5], ["O", "32f", 0.1392, 0.1392, 0.1392]]}}, "values": {"formation_energy_eV_per_atom": -0.96, "energy_above_hull_meV_per_atom": 0, "cohesive_energy_eV_per_atom": 4.1, "band_gap_eV": 0.1, "gap_is_direct": false, "least_direct_gap_eV": 0.15, "density_g_per_cm3": 5.65, "volume_Å3_per_atom": 11.28, "magnetic_order": "antiferromagnetic", "kind_of_order_is_decided_in_this_method": true, "net_moment_μB_per_formula_unit": 0.0, "dimensions_of_bonding": 3, "is_polar": false, "nearest_neighbours_Å": {"Cu–O": 1.88, "Ga–O": 2.16, "Cu–Cl": 3.17}, "neighbours": {"Cu": "4 O at 1.88 Å, 2 Ga at 3.17 Å, 8 Cu at 3.17 Å and 2 Cl at 3.17 Å", "Ga": "8 O at 2.16 Å [GaO₈ cube]", "Cl": "12 Cu at 3.17 Å", "O": "3 Cu at 1.88 Å and 1 Ga at 2.16 Å"}, "lowest_mixture_of_other_formulas": [{"formula": "Cu7O8Cl", "space_group": "Fm-3m", "share_of_atoms": 0.667, "formation_energy_eV_per_atom": -0.733, "structure_is_by_analogy": true}, {"formula": "Ga2O3", "space_group": "C2/m", "share_of_atoms": 0.156, "formation_energy_eV_per_atom": -2.087, "structure_is_from": "the Materials Project"}, {"formula": "CuO", "space_group": "C2/c", "share_of_atoms": 0.146, "formation_energy_eV_per_atom": -0.771, "structure_is_from": "the Materials Project"}, {"formula": "CuCl2", "space_group": "C2/m", "share_of_atoms": 0.031, "formation_energy_eV_per_atom": -0.755, "structure_is_from": "the Materials Project"}], "energy_above_that_mixture_meV_per_atom": -9}, "notes_on_the_results": {"notes": ["Through its 2 Cl and 4 O, Cu shares edges with 8 Cu and 2 Ga, and corners with 14 Cu (Cu–Cl–Cu 90 to 180°). Through its 8 O, Ga shares edges with 12 Cu.", "The formation energy is relative to fcc Cu, α-Ga, Cl₂ molecules and O₂ molecules.", "The relaxed crystal is itself among the listed phases, one built by analogy with a form of Cu₆InClO₈.", "In its magnetic order, a distortion strains the crystal by up to 1.4% and shifts atoms by up to 0.08 Å, which is averaged out in the structure that is given. Before that averaging, 2/3 of Cu has 4 O (2 at 1.87, 1 at 1.88 and 1 at 1.89 Å), 1/6 has 4 O at 1.85 Å and 1/6 has 4 O (1 at 1.91 and 3 at 1.92 Å).", "Without a U, the gap in r²SCAN of a compound with moments on an open d shell can be several times too narrow."]}, "run_times": {"relaxation_and_ground_state": ["The learned potential PET-MAD, first guess at the structure, which DFT may not use (16 atoms): 19 s on 4 vCPUs (Intel Xeon).", "r²SCAN single point, 12 runs: from 3 s (16 atoms, 5×5×5 k-mesh, light settings) to 3.4 min (32 atoms, 64 k-points, spin-polarised, light settings) on 4 vCPUs, summing to 8.6 min.", "r²SCAN single point (32 atoms, 64 k-points, spin-polarised, light settings): 18 s on 16 vCPUs (Intel Xeon).", "r²SCAN relaxation, 2 runs (16 atoms, spin-polarised, 4 steps): 24 s (6×6×6 k-mesh) and 86 s (8×8×8 k-mesh) on 4 vCPUs (Intel Xeon).", "r²SCAN relaxation, 4 runs (spin-polarised): from 10 s (16 atoms, 8×8×8 k-mesh, 2 steps) to 42 s (32 atoms, 256 k-points, 2 steps) on 16 vCPUs, summing to 1.9 min.", "r²SCAN relaxation, 3 runs (32 atoms, spin-polarised): from 6 s (256 k-points, 2 steps) to 11 s (108 k-points, 8 steps) on one H100 GPU, summing to 23 s.", "r²SCAN single point with band energies, 2 runs (32 atoms, 256 k-points, spin-polarised): 76 s (bands at 59 k-points) and 3.7 min (bands at 106 k-points) on 16 vCPUs.", "Together these used 2.6 vCPU-hours and 23 s of an H100."]}}